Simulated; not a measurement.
{"material": "amorphous Co₄₇B₂₇Fe₁₃Hf₁₃", "nominal_atomic_percent": {"B": 27.0, "Co": 47.0, "Fe": 13.0, "Hf": 13.0}, "how_its_cells_were_made": "The learned potential PET-OMat-S 1.0 cooled 4 melts of about 100 atoms (starting temperature 3600 to 4000 K) at 99 to 110 K/ps, with its pressure corrected to DFT's, to 45% of their starting temperature, and then to 300 K in a few ps. VASP, in r²SCAN at one k-point, with collinear spin from a ferromagnetic start, then relaxed each glass's atoms and volume at 0 K. So fast a quench leaves more disorder than a real glass has, and the composition may really crystallise or unmix.", "cell": "Number 1 of 4. One cell's values scatter about the glass's.", "atoms_in_the_cell": {"B": 27, "Co": 47, "Fe": 13, "Hf": 13}, "structure": {"method": "A learned potential's quench, relaxed in r²SCAN by VASP.", "cubic_cell_side_angstrom": 10.232, "positions_angstrom": {"B": [[10.16, 9.73, 9.76], [0.74, 7.12, 0.94], [8.75, 8.12, 7.75], [0.81, 1.53, 7.38], [4.67, 0.94, 7.79], [2.06, 1.17, 4.59], [9.72, 3.11, 4.97], [8.22, 7.14, 9.27], [4.66, 1.3, 5.87], [10.02, 4.75, 4.6], [3.99, 2.19, 1.29], [5.49, 5.29, 1.13], [1.13, 4.49, 9.98], [6.13, 1.85, 6.64], [2.44, 7.91, 10.22], [5.07, 6.55, 4.63], [6.98, 0.54, 9.75], [9.94, 1.81, 2.04], [3.12, 8.51, 6.35], [2.5, 9.36, 2.63], [9.6, 1.81, 3.78], [10.11, 4.06, 8.84], [6.76, 7.95, 9.95], [4.37, 3.7, 8.92], [6.89, 0.3, 2.99], [2.74, 5.56, 2.88], [9.79, 9.65, 5.42]], "Co": [[2.14, 6.74, 6.39], [4.4, 2.88, 7.18], [3.18, 7.71, 4.4], [5.19, 3.47, 0.46], [9.06, 3.47, 2.92], [3.49, 2.52, 4.68], [9.84, 9.85, 7.4], [1.29, 5.54, 8.19], [6.21, 0.4, 4.95], [7.36, 2.22, 3.89], [5.29, 0.82, 0.91], [8.09, 4.34, 5.05], [3.09, 1.05, 2.6], [7.55, 4.71, 0.73], [2.59, 7.41, 1.98], [1.25, 5.32, 1.57], [6.93, 9.42, 1.09], [7.07, 3.58, 7.12], [6.62, 6.01, 6.1], [3.44, 9.59, 0.68], [9.02, 7.91, 0.86], [6.14, 2.13, 8.86], [8.27, 9.3, 9.29], [6.54, 4.32, 2.71], [3.4, 5.31, 4.8], [0.84, 0.45, 3.17], [3.94, 3.87, 2.6], [1.09, 9.06, 0.96], [1.6, 2.86, 8.7], [1.56, 9.47, 5.58], [4.83, 7.56, 0.46], [3.66, 1.76, 9.4], [2.7, 1.29, 6.68], [2.37, 3.13, 0.8], [9.65, 5.72, 10.02], [8.68, 0.13, 3.99], [9.69, 3.2, 7.07], [6.88, 6.4, 3.81], [6.69, 7.85, 7.96], [3.67, 5.13, 7.57], [8.99, 6.56, 4.83], [8.11, 3.78, 9.12], [4.61, 7.04, 6.46], [4.66, 6.19, 2.72], [1.02, 1.19, 0.62], [3.6, 7.66, 8.5], [1.2, 5.99, 4.15]], "Fe": [[0.24, 7.73, 9.04], [0.31, 1.31, 5.5], [7.9, 8.43, 2.96], [5.25, 1.85, 3.1], [9.96, 3.38, 0.68], [0.08, 7.72, 6.32], [3.71, 10.1, 4.74], [8.16, 1.64, 6.02], [6.81, 6.84, 1.47], [9.21, 10.18, 1.44], [4.85, 9.43, 6.77], [6.95, 0.2, 7.62], [5.24, 9.59, 9.21]], "Hf": [[1.4, 3.29, 3.23], [0.38, 8.26, 3.45], [5.99, 5.57, 8.82], [1.74, 3.83, 6.2], [5.5, 3.94, 5.04], [2.07, 9.83, 8.49], [7.5, 2.15, 1.3], [8.88, 5.7, 7.35], [7.49, 8.52, 5.66], [3.27, 5.53, 0.04], [5.03, 8.85, 2.84], [9.15, 5.81, 2.42], [9.23, 1.55, 8.97]]}}, "density": {"method": "The volume that VASP's r²SCAN gave after the learned potential's quench.", "known_error": "Against 31 measured amorphous metals it was 3% high on average, and its root-mean-square error in a change was 9%.", "g_per_cm3": 9.47}}